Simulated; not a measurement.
{"formula": "Zr5Si3", "space_group": "P6_3/mcm", "property": "plasma frequency and Fermi velocity", "method": {"name": "r²SCAN", "program": "The DFT code and BoltzTraP2 26.3.1", "known_error": "In our tests on 28 metals, its plasma frequencies missed the measured ones by 13% in the median and were mostly too high, most of all in the magnets Fe and FeSn, at 1.7 and 2.6 times the measured."}, "notes": ["BoltzTraP2 interpolated the bands from 396 irreducible k-points. The sums over the Fermi surface are at 300 K, without spin–orbit coupling. The plasma frequency is Drude's, unscreened. All electrons are taken to have one mean free path λ, which isn't calculated. Correlations that make electrons heavier are left out."], "structure": {"cell": {"a": 7.997, "c": 5.573}, "sites": [["Zr", "4d", "1/3", "2/3", 0], ["Zr", "6g", 0.2543, 0, 0.25], ["Si", "6g", 0.6112, 0, 0.25]], "relaxed_in": "r²SCAN", "starting_structure": "a measured one from the Crystallography Open Database"}, "values": {"plasma_frequency_eV": 2.78, "rms_fermi_velocity_1e5_m_per_s": 3.98, "resistivity_times_mean_free_path_1e-16_ohm_m2": 26.4, "lowest_plasma_frequency_eV": 2.42, "highest_plasma_frequency_eV": 3.38, "resistivity_times_mean_free_path_along_best_axis_1e-16_ohm_m2": 19.2, "resistivity_times_mean_free_path_along_worst_axis_1e-16_ohm_m2": 32.5}, "ground_state": {"method": "r²SCAN", "program": "dft", "energy_above_hull_meV_per_atom": 22, "magnetic_order": "none"}, "notes_on_the_results": {"notes": ["The plasma frequency is 2.42 eV in the ab plane and 3.38 along c, with a root mean square of 2.78.", "The resistivity times λ is 32.5 × 10⁻¹⁶ Ω m² in the ab plane and 19.2 along c, with a harmonic mean of 26.4."]}, "run_times": {"this_property": ["r²SCAN single point with band energies, 7 runs (16 atoms, 175 k-points): from 4 s (bands at 35 k-points) to 28 s (bands at 320 k-points) on 16 vCPUs (AMD EPYC), summing to 2.1 min.", "BoltzTraP2, band interpolation and Boltzmann transport, 4 runs (16 atoms): from 3 s (7 bands, 35 irreducible k-points) to 5 s (8 bands, 396 irreducible k-points) on 4 vCPUs (AMD EPYC), summing to 15 s.", "Together these used 35 vCPU-minutes."]}}